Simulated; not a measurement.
{"formula": "Cs2PtI2Br4", "space_group": "I4/mmm", "property": "refractive index and optical absorption", "method": {"name": "r²SCAN+rVV10 by independent particles, moved to HSE06's gap, without excitons, local fields, phonons or spin–orbit coupling", "program": "dft", "known_error": "In our tests on 54 crystals with direct gaps over 1.2 eV, it missed the refractive index measured below the gap by 3% on average, while Abbe numbers were about a quarter too high, and absorption near the edge was often only half the measured."}, "notes": ["If p, d or f levels of Pt and I form a band edge, spin–orbit coupling mixes them, which can brighten a weak or forbidden transition, though not one that parity forbids.", "The onsets share the error of HSE06's gap. In our tests on nine compounds of Pd, Pt or Ir without moments, none an oxide, fluoride or chloride, HSE06 missed the measured gap by 0.3 eV on average, either way.", "Coordinates of k are in the reciprocal axes of the conventional cell.", "The remaining notes are on the crystal's structure and ground state.", "With spin–orbit coupling a gap in r²SCAN+rVV10 is usually too narrow, so it needn't be nearer the real one than the gap without."], "caution": "Some of these results are doubtful; see the notes after them.", "structure": {"cell": {"a": 7.903, "c": 10.229}, "sites": [["Cs", "4d", 0, 0.5, 0.25], ["Pt", "2a", 0, 0, 0], ["I", "4e", 0, 0, 0.2627], ["Br", "8h", 0.2231, 0.2231, 0]], "relaxed_in": "r²SCAN+rVV10", "starting_structure": "a calculated one from the Alexandria database"}, "values": {"refractive_index_at_long_wavelengths": 2.23, "electronic_permittivity": 4.98, "refractive_index_at_589_nm": 2.67, "refractive_index_at_589_nm_by_polarisation": {"across c": 2.51, "along c": 2.96}, "birefringence_at_long_wavelengths": 0.181, "birefringence_at_589_nm": 0.447, "abbe_number": null, "onset_of_direct_absorption_at_1_per_μm_eV": 2.14, "onset_above_band_gap_eV": 0.71, "onset_of_direct_absorption_at_10_per_μm_eV": 2.47, "direct_absorption_at_589_nm_per_μm": 0.43, "efficiency_of_an_ideal_solar_cell_0.5_μm_thick_by_direct_absorption_percent": 12.7}, "ground_state": {"method": "r²SCAN+rVV10", "program": "dft", "energy_above_hull_meV_per_atom": 5, "magnetic_order": "none"}, "notes_on_the_results": {"notes": ["Every transition is moved up by 0.68 eV, which makes the least direct gap 1.59 eV, as in HSE06. The band gap in HSE06 is 1.44 eV, and without phonons nothing is absorbed between the two.", "The transition across r²SCAN+rVV10's least direct gap, at the zone-boundary point k = (0.5, 0.5, 0), is forbidden or nearly so: its Kane energy 2|p|²/m is under 0.01 eV. The first transition at that point whose mean Kane energy is 1 eV or more lies 0.69 eV higher.", "Direct absorption that is under 1 per μm, but can still matter in a thick piece, begins at the least direct gap of 1.59 eV.", "The polarisations' onsets lie close together: their spread, from where one reaches 1 per μm to where all do, is 0.01 eV.", "Up to 9 eV, the mean ε₂, smoothed by 0.1 eV, has peaks of 6.8 at 2.8 eV, 3.9 at 5.4 eV and 5.5 at 8.4 eV.", "Light of 589 nm lies above the direct gap, so the index there is the real part of a complex one, which we haven't tested and which can change fast with the wavelength. The mean index rises by 0.5740 from 656 to 486 nm, for an Abbe number of 2.9, which doesn't count, since the crystal absorbs at or near those wavelengths.", "Sunlight (AM1.5G) offers 31.3 mA/cm² above the band gap of 1.44 eV, of which a film 500 nm thick on a mirror, with no reflection at its front, absorbs 12.4 by direct transitions. With only the radiative loss of a perfect absorber with that gap, a film's efficiency would be 12.7%.", "Spin–orbit coupling, which is left out, narrows the band gap by 0.20 eV, but hardly changes the least direct one.", "The remaining notes are on the crystal's structure and ground state.", "In our tests on compounds of Rh, Ir, Pd, Pt or Au with oxygen or a halogen, so narrow a gap in r²SCAN+rVV10 was typically 45 to 65% narrower than HSE06's, which may itself be too wide."]}, "run_times": {"this_property": ["HSE06 single point with band energies (9 atoms, 75 k-points, bands at 4 k-points): 20 s on 16 vCPUs (AMD EPYC).", "r²SCAN+rVV10 single point with independent-particle optics (9 atoms, 5×5×5 k-mesh, 109 bands, k·p interpolation between the k-points): 72 s on 4 vCPUs (Intel Xeon).", "r²SCAN+rVV10 single point with independent-particle optics (9 atoms, 5×5×5 k-mesh, 1 k-point for the optics, 21 empty bands): 32 s on 4 vCPUs (Intel Xeon).", "Together these used 12 vCPU-minutes."]}}